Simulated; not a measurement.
{"formula": "Fe3OF5", "space_group": "C2/m", "property": "electronic permittivity and Born charges", "method": {"name": "HSE06 perturbation theory, with the ions held, on the structure from r²SCAN+U (U = 2.5 eV on Fe), in its magnetic order", "program": "dft", "known_error": "In our tests of HSE06 on 15 magnetic insulators, beside four in which it gave no value or didn't finish, the electronic permittivity was typically 6% from the measured one, and no crystal's mean error was much over 10%, except in two compounds of Eu, whose values were 20 and 51% too high."}, "notes": ["The indices and the reflectance, at normal incidence, hold well below the gap and above the vibrations, and the polarisability is by Clausius and Mossotti's relation. A single permittivity is a mean over directions, and the single index and the reflectance follow from the mean electronic permittivity. The principal indices are listed lowest first, and the birefringence is their spread.", "Tensors have x along a and y in the plane of a and b, and a Born tensor is that of the atom at its site's listed position, with a row for each direction of the field. An element's sites are numbered in the structure's order.", "The structure's stability wasn't tested in HSE06.", "The remaining notes are on the crystal's structure and ground state.", "In our tests on five chlorides and bromides, the gap in r²SCAN with a U was up to 1.5 eV too narrow. We have tested no fluoride, whose gap may be several eV too narrow.", "r²SCAN+U can choose the wrong magnetic order, or give one to a crystal that really has none."], "caution": "Some of these results are doubtful; see the notes after them.", "values": {"electronic_permittivity": 2.91, "refractive_index": 1.71, "principal_refractive_indices": [1.644, 1.724, 1.751], "birefringence": 0.107, "reflectance_below_the_gap": 0.068, "electronic_polarisability_Å3_per_formula_unit": 9.85, "electronic_permittivity_tensor": [[3.03, 0, -0.05], [0, 2.7, 0], [-0.05, 0, 3.01]], "born_charges_e": [{"site": "Fe1", "mean": 2.42, "tensor": [[2.24, 0, 0.38], [0, 2.73, 0], [0.38, 0, 2.29]]}, {"site": "Fe2", "mean": 2.3, "tensor": [[2.61, 0, -0.22], [0, 2.22, 0], [-0.19, 0, 2.08]]}, {"site": "Fe3", "mean": 2.42, "tensor": [[2.51, 0, -0.3], [0, 2.0, 0], [-0.27, 0, 2.74]]}, {"site": "Fe4", "mean": 3.21, "tensor": [[3.19, 0, 0.54], [0, 3.21, 0], [0.55, 0, 3.23]]}, {"site": "O", "mean": -1.69, "tensor": [[-2.07, 0, 0.12], [0, -0.97, 0], [0.12, 0, -2.02]]}, {"site": "F1", "mean": -1.21, "tensor": [[-0.81, 0, -0.09], [0, -1.66, 0], [-0.29, 0, -1.18]]}, {"site": "F2", "mean": -1.28, "tensor": [[-1.79, 0, 0.1], [0, -0.72, 0], [0.02, 0, -1.33]]}, {"site": "F3", "mean": -1.35, "tensor": [[-1.43, 0, 0.08], [0, -0.7, 0], [0.12, 0, -1.92]]}, {"site": "F4", "mean": -1.23, "tensor": [[-1.01, 0.31, -0.27], [0.09, -1.82, 0.06], [-0.17, 0.15, -0.86]]}]}, "structure": {"cell": {"a": 9.174, "b": 6.738, "c": 7.283, "beta": 109.76}, "sites": [["Fe", "2a", 0, 0, 0], ["Fe", "2c", 0, 0, 0.5], ["Fe", "4i", 0.338, 0, 0.8255], ["Fe", "4i", 0.3562, 0, 0.3468], ["O", "4i", 0.4292, 0, 0.6251], ["F", "4g", 0, 0.2913, 0], ["F", "4i", 0.12, 0, 0.3131], ["F", "4i", 0.2463, 0, 0.047], ["F", "8j", 0.1598, 0.2041, 0.6789]], "relaxed_in": "r²SCAN+U (U = 2.5 eV on Fe)", "starting_structure": "a calculated one from the Alexandria database"}, "ground_state": {"method": "r²SCAN+U", "program": "dft", "energy_above_hull_meV_per_atom": 14, "magnetic_order": "ferrimagnetic"}, "notes_on_the_results": {"notes": ["Where the gap without exact exchange is narrow or closed, as it is here, HSE06's electronic permittivity can be far off."]}, "run_times": {"this_property": ["HSE06 single point (18 atoms, 18 k-points, spin-polarised): 2.4 min on 16 vCPUs (AMD EPYC).", "HSE06 DFPT permittivity and Born charges with their ground state (18 atoms, 18 k-points, further k-points of its own for the field's response, spin-polarised): 5.2 min on 16 vCPUs (AMD EPYC).", "Together these used 2.0 vCPU-hours."]}}